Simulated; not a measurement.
{"formula": "Ga3O3(AsO4)", "space_group": "R3m", "property": "point defect", "of": {"defect": "Ga vacancy"}, "method": {"name": "r²SCAN supercell at one k-point, searched from several starting structures in PBEsol, corrected for its size, and set against HSE06's band edges", "program": "VASP 6.6.1, with our DFT code for the band edges and the permittivity, and pydefect 0.10.1 for the correction"}, "notes": ["Charges from +3 to −3 were calculated, in a supercell of 66 atoms whose images lie 9.5 Å apart. There, at one mean-value k-point, away from Γ, VASP relaxed 49 defect structures with PBEsol, and then, with r²SCAN, the best at each charge that the defect held. A relaxation stops, often at its first step in the second functional, once it is predicted to gain under 4 meV more in the first or 8 meV in the second, and that gain is counted. One that runs out of steps may have up to 50 meV left. The size correction (after Kumagai and Oba) uses a static permittivity of 7.8 to 10.4 by axis.", "Only the nearest neighbours are listed, so longer bonds may be left out.", "The remaining notes are on the crystal's structure and ground state.", "The gap in r²SCAN is typically 20 to 30% too narrow, by our tests."], "caution": "Some of these results are doubtful; see the notes after them.", "values": {"stable_charges": null, "transition_levels": null, "formation_energy_with_fermi_level_at_valence_band_top_eV": null, "formation_energy_with_fermi_level_in_mid_gap_eV": null}, "structure": {"cell": {"a": 8.02, "c": 6.842}, "sites": [["Ga", "9b", 0.1281, 0.8719, 0], ["As", "3a", 0, 0, 0.5887], ["O", "3a", 0, 0, 0.8407], ["O", "9b", 0.2064, 0.7936, 0.7751], ["O", "9b", 0.2168, 0.7832, 0.2048]], "relaxed_in": "r²SCAN", "starting_structure": "a calculated one, made by putting other elements into a structure from the Materials Project or the Crystallography Open Database and relaxing it with the learned potential PET-OMat"}, "ground_state": {"method": "r²SCAN", "program": "our DFT code", "energy_above_hull_meV_per_atom": 16, "magnetic_order": "none"}, "notes_on_the_results": {"notes": ["The band edges are HSE06's, by our DFT code, 4.6 eV apart. Aligned by the mean electrostatic potential, HSE06's valence-band top lies 0.85 eV below r²SCAN's, and its conduction-band bottom 0.39 eV above r²SCAN's, whose gap is 3.40 eV with the supercell's settings. Unless it is said below, a deep level stays put while those edges move, so its depth changes by that edge's shift.", "The defect's levels aren't settled, since at a charge of +3, +1, 0, −2 and −3 the whole cell rearranged. Started from the same rearrangement, the perfect supercell falls by 0.31 eV in PBEsol, so at the search's rough settings the crystal itself isn't stable.", "The study goes on without counting those runs of the defect, so none of the numbers below is settled. That leaves no calculated state at a charge of −2 and −3, though one there may be stable. It may lie far lower, so any formation energy below may be far too high, and any charge beyond those that were calculated is a guess. As the Fermi level rises through the gap, the defect's charge goes from +2 to +1, then 0, then −1. (+2/+1) lies 1.35 eV above the valence-band top and 3.29 eV below the conduction-band bottom. (+1/0) lies 1.60 eV above the valence-band top and 3.04 eV below the conduction-band bottom. (0/−1) lies 2.30 eV above the valence-band top and 2.34 eV below the conduction-band bottom.", "At a charge of −1, one O atom nearby moves 2.1 Å, and then has 1 O at 1.48 Å. At a charge of 0, with one unpaired electron and 70% of the atoms' spin on one O, one O atom nearby moves 2.9 Å, into the empty site, and then has 1 O at 1.38 Å. At a charge of +1, one O atom nearby moves 2.5 Å, into the empty site, and then has 2 O at 1.45 to 1.48 Å. At a charge of +2, with one unpaired electron and 80% of the atoms' spin on one O, one O atom nearby moves 2.7 Å, into the empty site, and then has 2 O at 1.41 to 1.53 Å.", "Formation energy, not settled: 5.83 eV with the Fermi level in mid-gap (2.89 eV at the valence-band top and 3.51 eV at the conduction-band bottom), under the conditions of growth that favour the defect most, with a chemical potential, counted from the element at 0 K, of −3.57 eV for Ga, in equilibrium with O₂ gas at 1000 K and 1 bar and solid Ga₂O₃ from the Materials Project. Under the conditions that favour it least, it costs 0.63 eV more. These energies put the crystal 16 meV per atom above its competing phases of other formulas, which is within the functional's error, so it is taken as level with them, which narrows the chemical potentials' range or fixes them.", "At a charge of 0 the defect can capture an electron from the conduction-band bottom, which frees 2.34 eV. Its luminescence isn't settled, since its levels aren't, so these numbers are only for information. The atoms then rearrange, by 11.6 amu^½ Å in mass-weighted distance, and give 2.67 eV to phonons, which is more than that, so it gives off no light. Of that relaxation, 0.46 eV is the correction for the cell's size, mostly for the ions' polarisation beyond it. The motion and its forces are only those within the cell. An atom moves by 1.5 Å or more, so that distance is too long if a like site lies nearer. By the forces that set off that motion, the phonons' mean energy is 42 meV, and so the Huang–Rhys factor is 64. The two states' parabolas cross 0.01 eV up, which is the classical barrier to capture without light. Any error in HSE06's gap passes into these energies.", "At a charge of +3, +2, +1, 0, −1, −2 and −3 at least one starting structure didn't settle, or rearranged the whole cell, and is left out. At a charge of −1 or above, the vacancy's holes can bond the anions around it in many ways. So further starting structures brought those anions together, or moved one towards the empty site. The most promising new structures, if any, were also relaxed in r²SCAN, and count where it finds them clearly lower. A still lower one isn't ruled out.", "These further numbers aren't settled. States at a charge of +3, +1, 0, −2 and −3 aren't counted, since the whole cell rearranged. If they are counted, then by r²SCAN's own states, at +3, +2, +1, 0, −1, −2 and −3, (+3/+1) lies 0.77 eV above the valence-band top, (+1/0) lies 2.23 eV below the conduction-band bottom, (0/−1) lies 2.21 eV below the conduction-band bottom, (−1/−2) lies 2.02 eV below the conduction-band bottom and (−2/−3) lies 1.53 eV below the conduction-band bottom. A rearranged cell's energy may include the 0.31 eV that the perfect supercell gains too. The formation energy in mid-gap is then 5.63 eV, under the conditions of growth that favour the defect most."], "on_the_method": {"known_error": "This sort of defect wasn't checked systematically, but donors' levels deeper than 0.1 eV were 0.4 eV from measured ones on average, and anion vacancies' 0.6 eV; formation energies were 0.5 eV off for Schottky and Frenkel pairs, nearly all in halides, and a like calculation of neutral oxygen vacancies was 0.8 eV off."}}, "run_times": {"this_property": ["Our DFT code, r²SCAN single point (11 atoms, 100 k-points): 7 s on 4 vCPUs (AMD EPYC).", "Our DFT code, HSE06 single point with band energies (11 atoms, 54 k-points, bands at 1 k-point): 20 s on 16 vCPUs (AMD EPYC).", "Our DFT code, r²SCAN single point with band energies (11 atoms, 175 k-points, bands at 4 k-points): 9 s on 4 vCPUs (AMD EPYC).", "Our DFT code, r²SCAN DFPT Γ-point phonons, permittivity and Born charges with their ground state (11 atoms, 100 k-points, further k-points of its own for the field's response): 37 s on 4 vCPUs (Intel Xeon 6975P-C).", "pydefect, finite-size charge corrections, 59 runs: 1 to 3 s each on 4 vCPUs, summing to 2.0 min.", "Its runs, timed or not, include those on the perfect crystal, and any on an element, but not those behind its hull of competing phases."]}}